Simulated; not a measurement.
{"material": "amorphous SiO₂/largely crystalline HfO₂ with an oxide layer of 75% Ge and 25% Be", "family": "dipole layers between amorphous silica and largely crystalline hafnia", "design": {"dopant": "Ge", "codopant": "Be", "share": 25}, "added_cations_1e14_per_cm2": {"Be": 1.81, "Ge": 5.44}, "method": "Learned potentials made this structure. NEP89 quenched the two films, and PET-MAD relaxed them, and then, with every mass set to 25 u, melted the middle of the stack at 5000 K, held it at 3200 K for 4.5 ps, cooled it to 1400 K in 9 ps and then to 100 K, and relaxed it. r²SCAN at 500 eV (PAW, Γ point, dipole correction) then relaxed it for up to 12 steps, towards 0.12 eV/Å. Atoms tagged 0 stayed where the potentials put them, and those tagged 2 moved as one body. The undoped stacks' and crystalline oxides' values were calculated beforehand in the DFT code, with the same PAW files. A threshold shift is the vacuum step of a blank, which is the same stack with a layer of HfO₂, less this stack's.", "check_against_measurements": "This method missed its check: for six elements, differences between mean shifts were 0.32 V off, where 0.25 was allowed and predicting no change gives 0.44. That supports a large change's direction, and not its size. The other quantities are unchecked. No measured shift was compared for Be. No measured shift was compared for Ge.", "limits": "There is no silicon channel, gate metal or fixed charge, and the layer was put at the interface by hand. The potentials have no explicit long-range electrostatics. PET-MAD's energies favour large dipoles more than r²SCAN's do, so it probably exaggerates differences between layers. The slab's free faces can set its gap. The melt's height is fixed by an assumed volume for each oxide, which the added thickness mostly repeats.", "note": "This is one small glass. Its step scatters from glass to glass by 0.6 to 1.2 V, depending on the layer, so only the mean of many is a prediction. A state's shares are as the DFT code divides it among the atoms, and another division would give other shares.", "zero_of_the_shifts": "The blank only adds HfO₂ to HfO₂, which should shift nothing, yet its vacuum step lies 0.26 ± 0.05 V from that of the stack with no layer, for an unknown cause. So the zero of these shifts is unsure by about that much, and those from the blank were mostly more negative than the measured ones. This layer's mean shift is negative from the blank and positive from the stack with no layer, so the calculation doesn't show which way it moves a threshold.", "threshold_shift_of_all_cells_V": {"mean": -0.013, "standard_error": 0.083, "cells": 125, "mean_from_the_stack_with_no_layer": 0.26}, "r2SCAN": {"vacuum_step_hafnia_less_silica_eV": -0.538, "slab_gap_eV": 3.742, "highest_filled_state_shares": {"O": 0.92, "Si": 0.0, "Hf": 0.07, "Ge": 0.0, "Be": 0.0}, "lowest_empty_state_shares": {"O": 0.57, "Si": 0.07, "Hf": 0.09, "Ge": 0.24, "Be": 0.02}, "threshold_shift_V": 0.084, "largest_force_left_eV_per_angstrom": 0.093, "dopants": {"Be": {"effective_coordination_number": 2.88, "oxygen_bond_angstrom": 1.567, "share_of_its_oxygens_on_Si": 0.6, "share_of_its_oxygens_on_Hf": 0.2}, "Ge": {"effective_coordination_number": 4.11, "oxygen_bond_angstrom": 1.771, "share_of_its_oxygens_on_Si": 0.39, "share_of_its_oxygens_on_Hf": 0.52}}, "Si_O_Si_bridges": 41, "oxygens_on_one_Si": 14, "O_O_bonds": 0}, "structure_from_the_learned_potentials": {"cell_angstrom": [10.5, 10.5, 29.0], "elements": "O O Si Si Si O O O Si O O Si O O Si O Si O Si Si O O O O O Si O Si O O O O Si O Si Si O O Si O O O O Si O O O O O O Si O O Si O O O O O O Si O Si O Si Si O O O Si Si O O O O O O O Hf O O Hf O Hf O Hf Hf O Hf O Hf Hf O O Hf O O O Hf O O O O O O Hf O O Hf O O Hf O O Hf O Hf O Hf O Hf Hf Hf O Hf O Hf O O O Hf O O O O O O O O O Hf O O Hf O Ge Be Ge O O Ge O O O Ge Be O O O O Ge O O O Ge O", "tags": "1110001110011001101110100001111000000010001001111010111100111110101110002211112111212211122112112221222112211121111121111221221112121211221111121111111111111111111111", "positions_angstrom": [[5.734, 5.262, 13.782], [0.719, 0.374, 10.605], [0.612, 6.059, 11.339], [5.177, 0.056, 7.094], [10.236, 8.836, 7.48], [8.065, 0.122, 8.793], [1.136, 1.926, 12.857], [3.161, 10.027, 10.034], [9.358, 10.096, 14.133], [1.141, 4.42, 7.874], [4.697, 5.555, 5.914], [5.426, 0.953, 12.552], [8.025, 9.201, 13.815], [2.021, 5.082, 5.509], [1.091, 3.98, 6.307], [5.946, 7.818, 14.592], [5.082, 6.729, 13.774], [6.965, 6.523, 7.057], [9.255, 10.33, 9.925], [5.953, 4.261, 9.822], [1.062, 6.222, 9.778], [5.476, 10.496, 8.657], [8.176, 6.95, 9.434], [4.266, 1.364, 6.695], [8.49, 2.088, 7.064], [3.159, 6.142, 6.039], [2.283, 10.496, 5.724], [4.771, 9.808, 9.942], [0.573, 4.471, 11.824], [2.516, 2.17, 10.618], [5.804, 5.679, 10.537], [9.384, 10.019, 6.684], [2.674, 8.983, 6.237], [4.204, 9.258, 6.815], [2.622, 1.268, 6.707], [8.585, 3.684, 6.721], [8.774, 4.814, 7.901], [2.877, 6.382, 7.627], [2.125, 0.769, 9.865], [6.706, 0.15, 6.488], [2.934, 7.616, 5.356], [1.292, 8.655, 7.069], [10.214, 3.413, 14.725], [8.154, 0.487, 7.215], [1.854, 2.555, 6.129], [8.705, 9.236, 10.98], [3.08, 4.784, 9.739], [6.71, 1.864, 12.216], [7.361, 3.455, 10.133], [9.471, 7.399, 7.287], [7.922, 2.422, 11.302], [7.084, 4.106, 6.13], [7.15, 7.46, 11.725], [6.576, 9.297, 14.457], [9.665, 9.597, 15.66], [4.133, 1.888, 12.979], [10.009, 3.853, 5.874], [5.543, 4.683, 8.277], [3.58, 6.537, 14.386], [4.95, 3.258, 10.63], [8.51, 7.64, 10.878], [8.948, 1.293, 10.759], [2.385, 5.798, 13.602], [2.164, 1.002, 8.267], [5.712, 7.18, 11.057], [2.068, 5.464, 8.69], [1.423, 5.478, 14.925], [5.29, 0.031, 11.261], [8.776, 3.274, 12.434], [8.352, 6.4, 7.92], [6.032, 5.204, 6.804], [10.206, 9.215, 9.061], [9.444, 3.176, 22.0], [1.938, 10.036, 21.381], [1.827, 1.525, 19.926], [6.308, 2.626, 14.882], [7.157, 5.802, 18.607], [4.529, 4.519, 16.277], [3.381, 8.437, 21.83], [1.34, 8.23, 16.298], [7.856, 3.834, 20.071], [6.383, 7.418, 19.296], [10.022, 8.52, 23.644], [6.008, 3.683, 20.906], [1.969, 1.442, 23.306], [3.15, 1.4, 21.643], [4.746, 3.691, 14.549], [5.045, 5.497, 20.839], [8.533, 2.749, 18.496], [4.198, 3.218, 21.796], [8.755, 1.257, 21.795], [0.599, 10.304, 19.728], [3.011, 8.073, 19.872], [6.879, 4.593, 22.54], [6.007, 10.375, 20.779], [4.726, 6.853, 18.175], [9.835, 6.87, 21.759], [7.281, 7.583, 23.571], [6.006, 6.457, 22.619], [4.601, 1.305, 16.968], [9.949, 10.012, 21.505], [1.573, 3.392, 21.506], [2.05, 8.488, 23.46], [6.731, 1.796, 21.41], [8.845, 1.124, 14.159], [0.695, 6.763, 23.22], [1.792, 6.652, 21.521], [9.504, 1.449, 19.879], [8.2, 2.592, 15.282], [2.578, 4.916, 19.772], [1.961, 4.867, 23.529], [7.938, 9.956, 17.8], [4.474, 1.118, 19.944], [4.698, 7.283, 12.299], [3.101, 8.204, 17.86], [8.18, 4.054, 16.824], [8.788, 5.08, 21.761], [5.614, 10.384, 13.761], [1.197, 3.371, 19.445], [7.513, 9.24, 19.75], [0.974, 6.54, 19.572], [3.092, 5.013, 21.82], [0.581, 3.225, 23.2], [5.194, 8.239, 9.948], [8.451, 8.38, 22.166], [9.964, 1.26, 23.488], [8.38, 6.097, 17.07], [10.353, 4.898, 20.094], [3.126, 4.441, 12.737], [7.448, 10.173, 22.164], [3.885, 5.015, 18.036], [9.985, 5.051, 23.541], [6.61, 9.938, 16.026], [5.465, 8.228, 21.382], [7.496, 6.756, 21.099], [10.292, 6.146, 17.724], [4.011, 6.603, 22.881], [4.376, 10.361, 22.068], [1.875, 9.907, 18.073], [2.225, 6.368, 17.693], [1.252, 2.846, 16.141], [7.645, 7.988, 17.524], [10.431, 2.99, 17.858], [0.756, 10.11, 23.094], [2.385, 3.494, 17.692], [10.436, 3.262, 12.96], [2.64, 2.096, 13.495], [3.312, 3.655, 11.032], [9.894, 10.112, 18.035], [8.3, 1.435, 16.877], [0.569, 6.631, 16.096], [0.057, 9.969, 13.097], [3.83, 9.078, 16.144], [0.278, 8.304, 19.633], [4.999, 10.09, 16.815], [0.575, 0.518, 12.17], [9.718, 6.809, 11.549], [5.182, 3.522, 18.89], [5.27, 9.433, 18.452], [6.837, 1.185, 18.805], [0.618, 9.885, 16.686], [9.463, 6.611, 15.403], [1.673, 6.659, 12.437], [2.763, 2.872, 14.815], [5.175, 1.821, 18.525], [1.122, 0.941, 16.023]]}, "structure_after_r2SCAN": {"cell_angstrom": [10.5, 10.5, 29.0], "elements": "O O Si Si Si O O O Si O O Si O O Si O Si O Si Si O O O O O Si O Si O O O O Si O Si Si O O Si O O O O Si O O O O O O Si O O Si O O O O O O Si O Si O Si Si O O O Si Si O O O O O O O Hf O O Hf O Hf O Hf Hf O Hf O Hf Hf O O Hf O O O Hf O O O O O O Hf O O Hf O O Hf O O Hf O Hf O Hf O Hf Hf Hf O Hf O Hf O O O Hf O O O O O O O O O Hf O O Hf O Ge Be Ge O O Ge O O O Ge Be O O O O Ge O O O Ge O", "tags": "1110001110011001101110100001111000000010001001111010111100111110101110002211112111212211122112112221222112211121111121111221221112121211221111121111111111111111111111", "positions_angstrom": [[5.794, 5.083, 13.584], [0.776, 0.311, 10.598], [0.601, 6.002, 11.309], [5.177, 0.056, 7.094], [10.236, 8.836, 7.48], [8.065, 0.122, 8.793], [1.211, 1.808, 12.808], [3.19, 9.982, 10.005], [9.51, 9.869, 14.041], [1.141, 4.42, 7.874], [4.697, 5.555, 5.914], [5.524, 0.777, 12.501], [8.2, 8.949, 13.701], [2.021, 5.082, 5.509], [1.091, 3.98, 6.307], [6.058, 7.614, 14.434], [5.144, 6.552, 13.644], [6.965, 6.523, 7.057], [9.264, 10.314, 9.914], [6.016, 4.21, 9.794], [1.034, 6.193, 9.747], [5.476, 10.496, 8.657], [8.186, 6.952, 9.429], [4.266, 1.364, 6.695], [8.49, 2.088, 7.064], [3.159, 6.142, 6.039], [2.283, 10.496, 5.724], [4.785, 9.718, 9.896], [0.557, 4.402, 11.772], [2.56, 2.124, 10.585], [5.9, 5.615, 10.524], [9.384, 10.019, 6.684], [2.674, 8.983, 6.237], [4.204, 9.258, 6.815], [2.622, 1.268, 6.707], [8.585, 3.684, 6.721], [8.774, 4.814, 7.901], [2.877, 6.382, 7.627], [2.155, 0.724, 9.853], [6.706, 0.15, 6.488], [2.934, 7.616, 5.356], [1.292, 8.655, 7.069], [10.338, 3.204, 14.693], [8.154, 0.487, 7.215], [1.854, 2.555, 6.129], [8.739, 9.223, 10.984], [3.105, 4.779, 9.7], [6.746, 1.748, 12.103], [7.427, 3.417, 10.117], [9.471, 7.399, 7.287], [7.977, 2.369, 11.277], [7.084, 4.106, 6.13], [7.118, 7.494, 11.668], [6.745, 9.065, 14.32], [9.793, 9.38, 15.579], [4.218, 1.678, 12.921], [10.009, 3.853, 5.874], [5.543, 4.683, 8.277], [3.664, 6.324, 14.295], [4.991, 3.198, 10.546], [8.518, 7.627, 10.882], [9.036, 1.286, 10.713], [2.464, 5.667, 13.447], [2.164, 1.002, 8.267], [5.712, 7.127, 10.973], [2.068, 5.464, 8.69], [1.434, 5.33, 14.681], [5.372, -0.186, 11.242], [8.818, 3.153, 12.475], [8.352, 6.4, 7.92], [6.032, 5.204, 6.804], [10.206, 9.215, 9.061], [9.721, 2.869, 21.865], [2.216, 9.73, 21.246], [2.089, 1.209, 19.776], [6.446, 2.454, 14.756], [7.492, 5.526, 18.568], [4.734, 4.317, 16.157], [3.658, 8.13, 21.694], [1.462, 7.942, 16.023], [8.125, 3.516, 19.945], [6.652, 7.138, 19.186], [10.3, 8.214, 23.509], [6.28, 3.377, 20.78], [2.246, 1.135, 23.171], [3.427, 1.093, 21.508], [4.874, 3.511, 14.432], [5.323, 5.193, 20.698], [8.757, 2.427, 18.366], [4.475, 2.912, 21.66], [9.033, 0.951, 21.66], [0.865, 9.995, 19.593], [3.308, 7.812, 19.756], [7.157, 4.286, 22.405], [6.279, 10.09, 20.658], [5.044, 6.547, 18.047], [10.112, 6.564, 21.623], [7.559, 7.276, 23.436], [6.283, 6.15, 22.484], [4.824, 1.055, 16.824], [10.226, 9.705, 21.369], [1.851, 3.086, 21.371], [2.327, 8.181, 23.324], [7.008, 1.486, 21.264], [8.966, 0.888, 14.008], [0.973, 6.456, 23.084], [2.07, 6.345, 21.386], [9.765, 1.143, 19.744], [8.339, 2.353, 15.159], [2.851, 4.578, 19.66], [2.239, 4.561, 23.394], [8.194, 9.656, 17.608], [4.742, 0.848, 19.818], [4.683, 7.161, 12.206], [3.433, 7.936, 17.77], [8.351, 3.755, 16.738], [9.066, 4.773, 21.625], [5.811, 10.218, 13.692], [1.452, 3.059, 19.319], [7.734, 8.971, 19.572], [1.254, 6.247, 19.413], [3.37, 4.706, 21.685], [0.858, 2.918, 23.065], [5.166, 8.136, 9.829], [8.729, 8.073, 22.031], [10.242, 0.953, 23.352], [8.56, 5.797, 16.954], [10.622, 4.612, 19.911], [3.159, 4.316, 12.611], [7.726, 9.866, 22.028], [4.115, 4.752, 17.947], [10.262, 4.744, 23.406], [6.812, 9.664, 15.897], [5.743, 7.921, 21.247], [7.775, 6.469, 20.98], [10.53, 5.888, 17.419], [4.288, 6.297, 22.746], [4.654, 10.054, 21.932], [2.106, 9.564, 17.91], [2.533, 6.144, 17.698], [1.415, 2.55, 16.064], [7.835, 7.694, 17.37], [10.653, 2.685, 17.744], [1.034, 9.803, 22.958], [2.607, 3.208, 17.562], [10.518, 3.157, 12.919], [2.732, 1.948, 13.412], [3.36, 3.607, 10.937], [10.139, 9.818, 17.914], [8.524, 1.154, 16.711], [0.531, 6.472, 15.746], [0.25, 9.766, 13.049], [4.016, 8.828, 15.983], [0.533, 7.992, 19.502], [5.191, 9.837, 16.651], [0.685, 0.387, 12.158], [9.71, 6.76, 11.548], [5.454, 3.244, 18.744], [5.413, 9.148, 18.283], [7.069, 0.877, 18.635], [0.842, 9.585, 16.541], [9.403, 6.398, 15.152], [1.746, 6.576, 12.323], [2.881, 2.747, 14.712], [5.416, 1.542, 18.382], [1.34, 0.644, 15.873]]}, "run_times": ["melt and quench of 2 cells with the learned potential PET-MAD, 64 runs (166 atoms): 2,776 to 7,722 s each on 4 vCPUs (AMD EPYC, Intel Xeon).", "r²SCAN relaxation, 128 runs (166 atoms): 108 to 814 s each on 16 vCPUs (AMD EPYC, Intel Xeon).", "HSE06 single point, 4 runs (166 atoms): 473 to 689 s each on 16 vCPUs (AMD EPYC)."]}